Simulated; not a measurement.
{"property": "migration barrier of a dopant or an impurity", "host": "Si", "host_structure": "diamond-cubic", "guest": "Na", "defect": "interstitial Na", "charge": 1, "unpaired_electrons": 0, "choice_of_charge": "Only this charge was tried. It needn't be the stable one at a given Fermi level.", "definition": "The highest point of the lowest path that was found on which the guest can travel without end in at least one direction, counted from the defect's lowest form (a form is a relaxed local minimum), at a fixed charge and spin. As for diffusion in equilibrium, the path needn't pass through that form, though a guest that starts there has to get out of it first. The guest may take a host atom's site while that atom stays beside it (within 3.3 Å for the lowest form, unless the path has a lower one, and about 4.7 Å on the way, or 0.3 Å more in the larger cell). It leaves out the energy to form the defect, and any trapping at others.", "method": "Plane-wave PAW DFT in our DFT code, on the host's r²SCAN lattice, with the supercell fixed and all atoms free. Forms were relaxed from many starts and joined by climbing-image elastic bands, in r²SCAN at 420 eV, in 64 sites with 2×2×2 k-points. The search then went on from its low forms and hops in 216 sites with one mean-value k-point. In all it took 31 relaxations and 9 bands in r²SCAN. r²SCAN's barrier is from single points on the deciding structures, at 520 eV with 2×2×2 k-points. HSE06's adds to each of those the change from r²SCAN to HSE06 in the 64-site cell, where both relaxed the forms and the bands. HSE06 had no search of its own. The barrier has no spin polarisation. Single points at 420 eV, with the searches' k-points, then tested the lowest form and the highest saddle against r²SCAN's triplet and, if that lay under 2.5 eV above, against a start with opposite spins. Warnings about magnetism can come from those. A charged cell has a uniform background, and no correction, which would nearly cancel in a barrier. There is no zero-point, thermal, spin–orbit or added dispersion term.", "known_errors": "Against measured barriers of interstitials, r²SCAN missed 13 in covalent semiconductors, mostly silicon, by 0.11 eV on average (at worst 0.75 too low); 5 of H, Li and He in TiO₂, SnO₂ and In₂O₃ by 0.42 eV on average (at worst 1.15 too low); and 10 loosely measured ones, most in nitrides, by 0.43 eV on average (at worst 1.15 too low). HSE06 did about as well. None was of a halogen or in HfO₂, ZrO₂ or Al₂O₃, and a measured barrier can include trapping or be along a harder direction. The search can miss a lower form or path. A second one, with other random starts and twice the effort, moved 3 of 97 barriers by over 0.1 eV. VASP, on the same structures, came within 0.02 eV of 18 r²SCAN barriers of closed-shell defects in hosts with a gap, on average, and 0.11 at worst.", "migration_barrier_eV": {"r2SCAN": 1.2, "HSE06": 1.18}, "r2SCAN_barrier_is_for_travel": "in all three dimensions", "directions": {"about": "These are r²SCAN's as relaxed, and those by extent count from form A. Directions and planes are in the conventional cell, and stand for their equivalents, which together may span more dimensions than one path does. All but the lowest had a lighter search, and so are upper bounds.", "r2SCAN_barriers_by_extent_of_travel_eV": {"in all three dimensions": 1.2}}, "path": {"about": "Structures and energies here are r²SCAN's as relaxed, before the final single points, and energies count from form A. A letter stands for all of a form's copies by symmetry, and a hop may be taken either way. Up to five of the lowest forms are listed, with those on the path. Other atoms than those named may lie well off their sites.", "forms": {"A": {"r2SCAN_energy_eV": 0.0, "is": "Na between the sites. Nearest to the guest are 4 Si at 2.50 to 2.51 Å and 6 Si at 2.78 Å."}}, "hops": [{"hop": 1, "between": ["A", "A"], "largest_moves": "Na by 2.4 Å", "r2SCAN_energies_along_it_eV": [0.0, 0.53, 1.2, 0.88, 0.21, 0.0], "is_the_highest": true}], "a_sequence_of_hops_that_repeats": [1], "at_the_highest_saddle": "Nearest to the guest are 6 Si at 2.46 Å."}, "r2SCAN_as_relaxed_by_sites_in_the_supercell_eV": {"64": 1.22, "216": 1.2, "64, for the larger cell's form and saddle": 1.22}, "structures": {"about": "The cells are the host's r²SCAN ones. The atoms are those within 4.5 Å of the guest, in Å from it, as r²SCAN relaxed them. The saddle needn't lie beside the lowest form.", "space_group": "Fd-3m (227)", "conventional_cell_ang": [[5.444, 0.0, 0.0], [0.0, 5.444, 0.0], [0.0, 0.0, 5.444]], "supercell_ang": [[0.0, -16.332, 0.0], [-16.332, 0.0, 0.0], [0.0, 0.0, -16.332]], "lowest_form": ["Na 0.00 0.00 0.00", "Si -1.44 -1.45 1.45", "Si 1.45 1.45 1.45", "Si 1.45 -1.45 -1.44", "Si -1.45 1.45 -1.45", "Si -2.78 0.00 0.00", "Si 0.00 0.00 -2.78", "Si 0.00 2.78 0.00", "Si 2.78 0.00 0.00", "Si 0.00 0.00 2.78", "Si 0.00 -2.78 0.00"], "highest_saddle": ["Na 0.00 0.00 0.00", "Si 2.21 0.77 0.77", "Si -2.21 -0.77 -0.77", "Si 0.77 2.21 -0.77", "Si -0.77 -2.21 0.77", "Si -0.77 0.77 -2.21", "Si 0.77 -0.77 2.21", "Si 2.01 -2.01 -2.00", "Si -2.01 2.01 2.00", "Si 0.66 -0.66 -3.42", "Si -0.66 0.66 3.42", "Si 3.42 -0.66 -0.66", "Si 0.66 -3.42 -0.66", "Si -0.66 3.42 0.66", "Si -3.42 0.66 0.66"]}, "warnings_in_any_run_including_those_set_aside": {"cutoff_below_recommended": "The cutoff of 420 eV is below the recommended 500 eV.", "lost_moment": "An atom or the cell lost its initial magnetic moment."}, "run_times": ["a first look at one charge, with several r²SCAN relaxations side by side, in our DFT code (65 atoms): 158 s on 16 vCPUs (AMD EPYC).", "a stretch of the search, which is many r²SCAN relaxations and elastic bands, in our DFT code, 2 runs (65 to 217 atoms): 725 to 836 s each on 16 vCPUs (AMD EPYC).", "r²SCAN single point, in our DFT code, 2 runs (65 atoms): 23 to 33 s each on 16 vCPUs (AMD EPYC).", "r²SCAN single point, at the higher cutoff and on the finer mesh, in our DFT code, 2 runs (217 atoms): 147 to 189 s each on 16 vCPUs (AMD EPYC).", "relaxations in r²SCAN and then in HSE06, in our DFT code (65 atoms): 91 s on 16 vCPUs (AMD EPYC).", "elastic bands in r²SCAN and then in HSE06, with their ends' relaxations, in our DFT code (65 atoms): 324 s on 16 vCPUs (AMD EPYC).", "HSE06 single point, in our DFT code (65 atoms): 71 s on 16 vCPUs (AMD EPYC).", "r²SCAN single points that test a closed shell against spin-polarised states, in our DFT code (217 atoms): 320 s on 16 vCPUs (AMD EPYC).", "r²SCAN and HSE06 single points that test a closed shell against spin-polarised states, in our DFT code, 2 runs (65 atoms): 483 to 541 s each on 16 vCPUs (AMD EPYC)."]}